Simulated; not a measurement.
{"property": "core-level binding energies and their shifts (XPS)", "surface": "bare Al(111)", "species": "What this step leaves on the surface.", "step": "Dissociative adsorption, on bare Al(111): SiH₄ dissociates at its bond to H", "equation": "SiH₄ → SiH₃* + H*", "notation": "A star marks what is bound to the surface.", "molecules": ["SiH₄, silane"], "structure_from": "r²SCAN+rVV10 in our DFT code relaxed it, after a search with a learned potential. In that functional the step's energy is +0.17 eV, where a negative one is downhill. That doesn't show that the step occurs, and the product may have lower forms.", "series": ["Core levels after a step on several surfaces: SiH₄ dissociates at its bond to H, changing the surface", "Core levels after a step on bare Al(111): MH₄ dissociates at its bond to H, changing the central atom M", "Core levels after a step on bare Al(111): SiL₄ dissociates at its bond to L, changing the ligand L", "Core levels after a step on bare Al(111): a precursor of Si dissociates at its bond to H, changing the rest of the precursor", "Core levels after a step on bare Al(111): SiH₄ loses one H after another, the first as it arrives from the gas, changing the number of ligands already lost"], "slab": "The slab was cut from the bulk crystal, with 4 atomic layers. The lowest 2 are held at the bulk's places. Here its cell has 64 Al, Si and 4 H in all, on 1.10 nm², which makes 0.91 of the added species per nm².", "definition": "A binding energy is the energy that takes one electron out of that atom's core shell, with the other electrons relaxed and the nuclei held, as in the main line of an X-ray photoelectron spectrum (XPS). It counts from the Fermi level. For a shift from a gas, the clean face's work function is added. A shift is this line less the other, so that a positive one is a higher binding energy. Its initial-state part is the change in the depth of the shell's Kohn–Sham level without a hole, and its final-state part is the rest, which is negative where the hole is better screened. Satellites, multiplets and vibrations are left out.", "method": "Plane-wave PAW DFT in VASP 6.6.1, in r²SCAN, RPBE and PBEsol, all on that one structure, with a cutoff of 450 eV, real-space projectors, Gaussian smearing of 0.15 eV, a Γ-centred 3×3 mesh, and the Coulomb kernel cut off across the vacuum. The PAW files are Al_GW, Si_GW and H. Each energy is the difference of two self-consistent total energies, with and without the hole (ΔSCF). The hole is spherical and has no spin, and the rest of the core is frozen. The runs have no spin. The electron goes to the Fermi level. Our own classical correction, for a charge and its mirror image with the calculated dipole, takes out the repulsion of the hole's periodic images. Charges are Bader's, from critic2, and count the hole's own. They're only a rough guide to a shift, since a hole makes its atom's basin swell, and the border between two atoms of one element moves easily. So a species' gain of Bader electrons overstates what the hole draws from the slab, most of all where its atom is bonded to the surface. A bond here is a distance within about 0.4 Å of the sum of two covalent radii. For H that is 0.3 Å, so a line's fragment may be named without an H that bridges to the surface.", "scale": "The calculation gives only differences, so each functional is made to match one measured line of each element, which no shift depends on: Si 2p3/2 at 107.1 eV in SiH4 gas (our estimate from the 107.3 eV that Ozaki et al., 2016 give for Si 2p, which we take for the doublet's centre); Al 2p3/2 at 72.7 eV from the Fermi level in aluminium (as given by Preobrajenski et al., 2021).", "known_errors": "Our lab check was on faces of metals, clean and with atoms or small molecules. r²SCAN missed 19 measured shifts of the substrate's own top atoms by 0.07 eV on average, or 20% of their mean size (RPBE by 0.06 eV and PBEsol by 0.06 eV), and by 0.1 at most, and had the right sign in 15 of the 15 of 0.2 eV or more. It missed 34 binding energies by 0.20 eV on average, or 0.05% (RPBE by 0.26 eV and PBEsol by 0.27 eV), and by 0.7 at most. In a change of those from one species or surface to another it missed by 0.29 eV, or 23% of the changes' mean size. That met our own marks. It had no case like this one, with such a species on this sort of substrate, so these values' errors may be larger. On the molecules by which we chose the PAW files, r²SCAN's shifts differed on average from those of all-electron PySCF, whose whole core relaxes, by 0.18 eV for Si (7%; 6 molecules; 0.11 eV in the final-state part alone) and 0.15 eV for Al (6%; 6 molecules; 0.09 eV in the final-state part alone). In tests on Al, Cu or Ru, a line moved by 0.02 eV on average and 0.07 at most with the holes twice as far apart, at the same coverage (6 holes, in PBEsol); by 0.01 eV on average and 0.02 at most with a finer k-mesh (6 holes, in PBEsol); by 0.04 eV on average and 0.14 at most with a cutoff of 600 eV and exact projectors (6 holes, in r²SCAN). At the top of a tall species the holes' distance moved one by 0.11 eV. No thicker slab of a metal was tested. No shift of a surface species from a free molecule was checked against measurements, and such a one also has the error of the face's vacuum level. The lines are for this coverage, and include the field of the species in the other cells. In three PBEsol tests outside metals, a quarter of the coverage moved a line by 0.14 to 0.37 eV, or 14 to 27% of the species' change to the vacuum level. A line also depends on its structure: bonds 0.02 Å shorter moved one molecule's Hf 4f by 0.22 eV.", "substrate": {"about": "Its own lines are of a hole in a supercell of 64 atoms of the bulk crystal, at the slab's calculated lattice. The scales' crystals have lattices of their own, so even a pure metal's line can differ a little from the one that sets its scale.", "binding_energy_eV": {"Al 2p3/2": {"r²SCAN": 72.65, "RPBE": 72.64, "PBEsol": 72.64}}, "clean_face's_work_function_eV": {"r²SCAN": 4.07, "RPBE": 3.97, "PBEsol": 4.1}, "work_function_with_the_species_in_r²SCAN_eV": 4.53}, "lines": [{"line": "Si 2p3/2", "atom": "Si1", "which_is": "Si in SiH3, bonded to 3 H, and to Al of the surface", "atoms_like_it_with_itself": 1, "bond_lengths_ang": {"H": [1.49, 1.49, 1.5], "surface Al": [2.5]}, "height_over_the_clean_face's_outermost_heavy_atom_ang": 2.7, "binding_energy_eV": {"r²SCAN": 99.2, "RPBE": 99.28, "PBEsol": 99.33}, "shifts": [{"from": "free SiH4's Si bonded to 4 H", "eV": {"r²SCAN": -3.83, "RPBE": -3.85, "PBEsol": -3.67}, "initial-state_part_in_r²SCAN_eV": -0.52, "final-state_part_in_r²SCAN_eV": -3.31}], "in_r²SCAN": {"bader_charge_without_and_with_the_hole_e": [1.43, 0.8], "species'_gain_of_bader_electrons_with_the_hole": 0.58, "correction_for_the_hole's_images_already_included_eV": -0.04}}, {"line": "Al 2p3/2", "atom": "Al2", "which_is": "surface Al bonded to 9 Al, and to Si of the species", "atoms_like_it_with_itself": 1, "bond_lengths_ang": {"Al": "2.82 to 2.96", "species Si": [2.5]}, "height_over_the_clean_face's_outermost_heavy_atom_ang": 0.2, "binding_energy_eV": {"r²SCAN": 72.43, "RPBE": 72.5, "PBEsol": 72.52}, "shifts": [{"from": "the substrate's own line", "eV": {"r²SCAN": -0.22, "RPBE": -0.14, "PBEsol": -0.12}, "initial-state_part_in_r²SCAN_eV": -0.24, "final-state_part_in_r²SCAN_eV": 0.02}], "in_r²SCAN": {"bader_charge_without_and_with_the_hole_e": [0.58, -1.09], "correction_for_the_hole's_images_already_included_eV": 0.0}}, {"line": "Al 2p3/2", "atom": "Al3", "which_is": "surface Al bonded to H and 8 Al", "atoms_like_it_with_itself": 1, "bond_lengths_ang": {"H": [1.62], "Al": "2.82 to 3.01"}, "height_over_the_clean_face's_outermost_heavy_atom_ang": 0.3, "binding_energy_eV": {"r²SCAN": 72.43, "RPBE": 72.48, "PBEsol": 72.49}, "shifts": [{"from": "the substrate's own line", "eV": {"r²SCAN": -0.22, "RPBE": -0.16, "PBEsol": -0.16}, "initial-state_part_in_r²SCAN_eV": -0.31, "final-state_part_in_r²SCAN_eV": 0.09}], "in_r²SCAN": {"bader_charge_without_and_with_the_hole_e": [0.84, -0.53], "correction_for_the_hole's_images_already_included_eV": 0.0}}], "agreement_of_the_functionals": {"shifts_whose_sign_they_agree_on": 3, "shifts_whose_sign_they_disagree_on": 0, "their_mean_span": "0.11 eV, or 8% of the shifts' mean size"}, "clean_face's_top_atoms'_binding_energies_in_r²SCAN_eV": ["Al bonded to 9 Al, 0.0 Å deep: 72.58", "Al bonded to 12 Al, 2.3 Å deep: 72.63"], "structure": {"about": "In Å, with z along the outward normal. The atoms with lines are numbered, and the rest of the species and the slab's nearest atoms follow.", "cell_ang": [[11.281, 0.0, 0.0], [-5.641, 9.77, 0.0], [0.0, 0.0, 21.0]], "atoms": ["Si1 0.00 0.00 0.00", "Al2 -0.05 0.08 -2.50", "Al3 -1.49 2.57 -2.41", "H 0.66 -1.25 0.48", "H 0.77 1.14 0.57", "H -1.36 0.02 0.60", "H -1.50 2.57 -0.79", "Al -2.89 5.01 -2.72", "Al 1.36 -2.35 -2.72", "Al 2.77 0.10 -2.71", "Al -1.49 -2.36 -2.70", "Al -0.07 5.01 -2.72", "Al -4.33 2.55 -2.71", "Al 1.36 2.56 -2.72", "Al -2.92 0.09 -2.72", "Al -0.07 -1.50 -4.97", "Al -1.46 0.94 -4.92", "Al 1.32 0.91 -4.98", "Al -2.87 3.35 -4.97", "Al -0.09 3.35 -4.98"]}, "run_times": ["the ground state of a slab in VASP, in PBEsol and then RPBE and then r²SCAN (69 atoms): 569 s on 16 vCPUs (AMD EPYC).", "a core hole of a slab in VASP, in PBEsol and then RPBE and then r²SCAN, 3 runs (69 atoms): 316 to 496 s each on 16 vCPUs (AMD EPYC)."]}